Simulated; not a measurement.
{"formula": "Li2PbTeO6", "space_group": "Pnn2", "property": "Bader charges", "method": {"name": "r²SCAN, with Bader's analysis of the density", "program": "our DFT code", "known_error": "In our tests on over 100 crystals, our DFT code's and VASP's mean charges of an element differed by 0.01 e in the median, and by about 0.3 e at most, in perchlorates, where our DFT code's match a calculation with all the electrons."}, "notes": ["A Bader charge is not an oxidation state: in a salt it's usually smaller, and in an alloy it also counts how the atoms share the space.", "Our own script averages the atoms' charges, and gives any maximum of the density on a bond between two like atoms of a non-metal or metalloid to those atoms.", "The values leave out spin–orbit coupling.", "The remaining notes are on the crystal's structure and ground state.", "The gap in r²SCAN is typically 20 to 30% too narrow, by our tests."], "structure": {"cell": {"a": 4.988, "b": 5.292, "c": 8.76}, "sites": [["Li", "2a", 0, 0, 0], ["Li", "2b", 0, 0.5, 0.3741], ["Pb", "2a", 0, 0, 0.5888], ["Te", "2b", 0, 0.5, 0.7837], ["O", "4c", 0.2103, 0.3479, 0.6193], ["O", "4c", 0.2127, 0.8016, 0.7805], ["O", "4c", 0.2223, 0.3289, 0.9325]], "relaxed_in": "r²SCAN", "starting_structure": "a calculated one from the Open Quantum Materials Database"}, "values": {"mean_charges_e": {"Li": 0.91, "Pb": 2.18, "Te": 3.42, "O": -1.24}, "mean_basin_volumes_Å3": {"Li": 3.2, "Pb": 13.8, "Te": 8.6, "O": 14.5}}, "ground_state": {"method": "r²SCAN", "program": "our DFT code", "energy_above_hull_meV_per_atom": 0, "magnetic_order": "none"}, "run_times": {"this_property": ["Our DFT code, r²SCAN single point with Bader charges (20 atoms, 150 k-points): 42 s on 4 vCPUs (Intel Xeon)."]}}